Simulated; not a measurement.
{"formula": "Tb11Pd4In9", "space_group": "Cmmm", "property": "orbital make-up of the electronic states", "method": {"name": "r²SCAN, with Löwdin's projections of the states", "program": "our DFT code", "known_error": "In our tests on 61 crystals, our DFT code and VASP agreed within 0.05 eV on a centre and 1 point on a share nine times in ten, but another choice of orbitals often changes a share by 10 to 60% of itself, and typically moves a centre by 0.1 eV, or by 0.3 for an early metal's d and 0.7 for a metal's p."}, "notes": ["Our DFT code projects the states on free atoms' orbitals, made orthogonal by Löwdin's method, and our own script averages over energy, so counts and shares are approximate.", "A shell's centre is the mean energy of the middle 80% of its filled states, over all its element's atoms, and its marks are the means around their 10% and 90% points. Its count includes its share of the bonds, so a formally empty shell has one too.", "Energies are from the Fermi level, and states are counted down to −12 eV, or −17 for Tb 5d, In 5s and In 5p. A shell may have gaps between its marks, so its centre is a mean and needn't be a level. Weight in a distant band can pull a mark far out, and the centre too.", "Densities of states are of both spins, and are converged to about 5%, except beside narrow peaks and in dips. Those at the Fermi level are averaged over about 0.1 eV, so beside a steep edge they take in its tail.", "The rest of the states lies in shells that aren't named, such as most elements' outer s, or in no orbital, as between the atoms. Most metals' empty p shells aren't projected on, so their neighbours' counts and shares take in part of that weight.", "The d shell of Tb is wide enough to take in part of the neighbours' states, so its weight in the filled states and at the Fermi level can be too high.", "These states are calculated without spin–orbit coupling, which would split In 5p.", "The remaining notes are on the crystal's structure and ground state.", "Tb is calculated as trivalent, with its 4f electrons held in the core, so their moment and levels are left out. Its PAW file is pslibrary's, regenerated with an added f projector that was set by agreement with VASP."], "caution": "The crystal's structure or ground state is in some doubt; see the notes after the results.", "structure": {"cell": {"a": 14.605, "b": 21.963, "c": 3.679}, "sites": [["Tb", "2a", 0, 0, 0], ["Tb", "4g", 0.3087, 0, 0], ["Tb", "4i", 0, 0.1607, 0], ["Tb", "4i", 0, 0.3725, 0], ["Tb", "8p", 0.2431, 0.171, 0], ["Pd", "8q", 0.1526, 0.3988, 0.5], ["In", "2c", 0.5, 0, 0.5], ["In", "8q", 0.1042, 0.2629, 0.5], ["In", "8q", 0.1453, 0.0711, 0.5]], "relaxed_in": "r²SCAN", "starting_structure": "a calculated one from the Materials Project"}, "values": {"filled_shells": {"Tb 5d": {"electrons_per_atom": 2.1, "centre_eV": -2.15, "lower_mark_eV": -5.3, "upper_mark_eV": -0.3}, "Pd 4d": {"electrons_per_atom": 9.2, "centre_eV": -3.68, "lower_mark_eV": -4.2, "upper_mark_eV": -2.8}, "In 5s": {"electrons_per_atom": 1.1, "centre_eV": -5.8, "lower_mark_eV": -7.4, "upper_mark_eV": -2.7}, "In 5p": {"electrons_per_atom": 2.3, "centre_eV": -2.15, "lower_mark_eV": -5.1, "upper_mark_eV": -0.6}}, "states_at_the_fermi_level_per_eV_per_atom": 0.5, "mean_states_per_eV_per_atom_in_ranges_from_the_fermi_level": {"−1.5 to 0 eV": 0.57, "−0.3 to 0 eV": 0.53, "0 to 0.3 eV": 0.49, "0 to 1.5 eV": 0.63}, "shares_at_the_fermi_level_percent": {"Tb 5d": 64, "In 5p": 22, "Pd 4d": 4, "In 5s": 3, "the rest": 8}, "states_at_the_fermi_level_per_eV_per_atom_of_its_element": {"Tb 5d": 0.7, "Pd 4d": 0.11, "In 5s": 0.034, "In 5p": 0.29}}, "ground_state": {"method": "r²SCAN", "program": "our DFT code", "energy_above_hull_meV_per_atom": 0, "magnetic_order_without_4f_moments": "ferromagnetic", "kind_of_order_is_decided_in_this_method": false}, "notes_on_the_results": {"notes": ["Within 1.5 eV of the Fermi level the density of states, per eV and atom and averaged over about 0.1 eV, is highest (0.90) at +1.45 eV. Within 1.5 eV of the Fermi level it is lowest (0.43) at −0.50 eV.", "The remaining notes are on the crystal's structure and ground state.", "The magnetic order is undecided, since the lowest states are too close to rank with confidence. DFT often gives a metal weak moments, outside its 4f shells, that the real one lacks, so this one's may not be real. In the real crystal, ordered 4f spins can induce such weak moments, and set their order."]}, "run_times": {"this_property": ["Our DFT code, r²SCAN single point with density of states, 2 runs (24 atoms, 648-point k-mesh for the density of states, spin-polarised): 10 min (90 k-points) and 11 min (375 k-points) on 16 vCPUs (AMD EPYC)."]}}